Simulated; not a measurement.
{"material": "amorphous B₂Si₂O₇ on GaN", "family": "amorphous insulators on GaN and silicon carbide", "design": {"channel": "GaN", "host": "B", "guest": "Si", "share": 0.5, "nitrogen": 0}, "what": "one periodic stack of amorphous B₂Si₂O₇ and GaN(0001), with two interfaces", "formula": "Ga120B24H18N120O93Si24", "method": "Quenched from the melt with the learned potential PET-MAD, and partly relaxed in r²SCAN with the channel's inner planes held. The barriers use this stack's line-up, HSE06 edges for the channel, and dielectric-dependent PBE0 edges for the vibrating glass. The channel is two mirrored halves, whose backs are capped with hydrogen and face each other across a gap.", "check_against_measurements": {"summary": "Barriers for holes were compared with 18 photoemission values from three groups, mostly of simple oxides on GaN. A change of insulator within one group's values was 0.63 eV off, against 1.03 eV for predicting no change, but among the metal oxides alone it was hardly better than predicting no change. Barriers for electrons failed the same check (1.6 eV off, no better than no change), and oxynitrides, the interface's own dipole and the other properties are unchecked.", "properties": {"barrier for holes": {"bar": "missed, with an error in a change of 0.63 eV, where 0.5 was allowed and predicting no change gives 1.03", "least_change_taken_as_resolved": "0.65 eV"}}, "failed": {"barrier for electrons": "an error in a change of 1.63 eV, against a bar of 0.50 and 1.60 for predicting no change"}}, "known_limit": "Against 12 measured cases on GaN and SiC, ten of this method's conduction edges were within about 0.8 eV, as often high as low. MgO's was about 3 eV too low, and that of an oxide of Al and Ti 1.5 eV too high. So a change in the barrier for electrons between insulators was no better than predicting none.", "caveats": ["By our own rule, a cell is partly crystallised if its cations' strongest Bragg peak is over half a perfect crystal's. Glassy ones have 0.15 to 0.4 of it, and some lie between.", "The hybrid's gaps of these glasses can miss those of real films by about 2 eV either way. Silica's is 9.9 eV against a measured 8.9 (Afanas'ev and Stesmans, 2000), and MgO's barriers on GaN are 2.3 eV for holes and 0.1 for electrons, against a measured 1.2 and 2.8 (Supardan and colleagues, 2019)."], "against_photoemission": "This very pair wasn't compared. In the check's SiO₂ on GaN, the barrier for holes is within 0.1 eV of the median of 2 series of measurements (whose values span 1.2 eV). This design may miss by another amount.", "quench_ps": 13.8, "partly_crystallised": false, "strongest_bragg_peak_of_the_cations": 0.164, "barriers_ev": {"electrons": 3.658, "holes": 3.613}, "r2scan_gap_at_one_k_point_ev": 2.41, "largest_force_left_ev_angstrom": 0.088, "structure_from_learned_potential": {"lattice_angstrom": [[9.567, 5.524, 0.0], [-9.567, 5.524, 0.0], [0.0, 0.0, 47.145]], "sites_fractional": [["Ga", 0.9916, 0.4933, 0.5958], ["Ga", 0.1595, 0.8277, 0.5957], ["Ga", 0.9977, 0.0017, 0.5969], ["Ga", 0.1701, 0.339, 0.5962], ["Ga", 0.3522, 0.67, 0.5935], ["Ga", 0.3393, 0.1836, 0.5938], ["Ga", 0.5131, 0.4959, 0.5966], ["Ga", 0.6574, 0.8277, 0.5943], ["Ga", 0.5041, 0.0038, 0.5962], ["Ga", 0.6681, 0.3271, 0.5933], ["Ga", 0.8259, 0.6522, 0.5971], ["Ga", 0.8399, 0.1806, 0.5946], ["N", 0.1748, 0.6652, 0.5845], ["N", 0.331, 0.0029, 0.5852], ["N", 0.1638, 0.1672, 0.5824], ["N", 0.3426, 0.5005, 0.5825], ["N", 0.5005, 0.8415, 0.5796], ["N", 0.508, 0.3341, 0.5786], ["N", 0.6701, 0.6707, 0.5807], ["N", 0.8288, 0.0012, 0.5841], ["N", 0.6669, 0.1621, 0.5805], ["N", 0.8304, 0.4953, 0.5798], ["N", 0.995, 0.8321, 0.5835], ["N", 0.0097, 0.3373, 0.5791], ["Ga", 0.1675, 0.6655, 0.541], ["Ga", 0.3337, 0.0007, 0.5412], ["Ga", 0.1657, 0.167, 0.5406], ["Ga", 0.3345, 0.4992, 0.5406], ["Ga", 0.5004, 0.8348, 0.5391], ["Ga", 0.5015, 0.3344, 0.5388], ["Ga", 0.6671, 0.6665, 0.5401], ["Ga", 0.8325, 0.0003, 0.5411], ["Ga", 0.6668, 0.1662, 0.5398], ["Ga", 0.8327, 0.4997, 0.5396], ["Ga", 0.9981, 0.8328, 0.5411], ["Ga", 0.0014, 0.3339, 0.5393], ["N", 0.0, 0.5, 0.5265], ["N", 0.1667, 0.8333, 0.5265], ["N", 0.0, 0.0, 0.5265], ["N", 0.1667, 0.3333, 0.5265], ["N", 0.3333, 0.6667, 0.5265], ["N", 0.3333, 0.1667, 0.5265], ["N", 0.5, 0.5, 0.5265], ["N", 0.6667, 0.8333, 0.5265], ["N", 0.5, 0.0, 0.5265], ["N", 0.6667, 0.3333, 0.5265], ["N", 0.8333, 0.6667, 0.5265], ["N", 0.8333, 0.1667, 0.5265], ["Ga", 0.0, 0.5, 0.4849], ["Ga", 0.1667, 0.8333, 0.4849], ["Ga", 0.0, 0.0, 0.4849], ["Ga", 0.1667, 0.3333, 0.4849], ["Ga", 0.3333, 0.6667, 0.4849], ["Ga", 0.3333, 0.1667, 0.4849], ["Ga", 0.5, 0.5, 0.4849], ["Ga", 0.6667, 0.8333, 0.4849], ["Ga", 0.5, 0.0, 0.4849], ["Ga", 0.6667, 0.3333, 0.4849], ["Ga", 0.8333, 0.6667, 0.4849], ["Ga", 0.8333, 0.1667, 0.4849], ["N", 0.1667, 0.6667, 0.4714], ["N", 0.3333, 1.0, 0.4714], ["N", 0.1667, 0.1667, 0.4714], ["N", 0.3333, 0.5, 0.4714], ["N", 0.5, 0.8333, 0.4714], ["N", 0.5, 0.3333, 0.4714], ["N", 0.6667, 0.6667, 0.4714], ["N", 0.8333, 1.0, 0.4714], ["N", 0.6667, 0.1667, 0.4714], ["N", 0.8333, 0.5, 0.4714], ["N", 0.0, 0.8333, 0.4714], ["N", 1.0, 0.3333, 0.4714], ["Ga", 0.1667, 0.6667, 0.4299], ["Ga", 0.3333, 1.0, 0.4299], ["Ga", 0.1667, 0.1667, 0.4299], ["Ga", 0.3333, 0.5, 0.4299], ["Ga", 0.5, 0.8333, 0.4299], ["Ga", 0.5, 0.3333, 0.4299], ["Ga", 0.6667, 0.6667, 0.4299], ["Ga", 0.8333, 1.0, 0.4299], ["Ga", 0.6667, 0.1667, 0.4299], ["Ga", 0.8333, 0.5, 0.4299], ["Ga", 0.0, 0.8333, 0.4299], ["Ga", 1.0, 0.3333, 0.4299], ["N", 0.0, 0.5, 0.4163], ["N", 0.1667, 0.8333, 0.4163], ["N", 0.0, 0.0, 0.4163], ["N", 0.1667, 0.3333, 0.4163], ["N", 0.3333, 0.6667, 0.4163], ["N", 0.3333, 0.1667, 0.4163], ["N", 0.5, 0.5, 0.4163], ["N", 0.6667, 0.8333, 0.4163], ["N", 0.5, 0.0, 0.4163], ["N", 0.6667, 0.3333, 0.4163], ["N", 0.8333, 0.6667, 0.4163], ["N", 0.8333, 0.1667, 0.4163], ["Ga", 0.0, 0.5, 0.3748], ["Ga", 0.1667, 0.8333, 0.3748], ["Ga", 0.0, 0.0, 0.3748], ["Ga", 0.1667, 0.3333, 0.3748], ["Ga", 0.3333, 0.6667, 0.3748], ["Ga", 0.3333, 0.1667, 0.3748], ["Ga", 0.5, 0.5, 0.3748], ["Ga", 0.6667, 0.8333, 0.3748], ["Ga", 0.5, 0.0, 0.3748], ["Ga", 0.6667, 0.3333, 0.3748], ["Ga", 0.8333, 0.6667, 0.3748], ["Ga", 0.8333, 0.1667, 0.3748], ["N", 0.1667, 0.6667, 0.3612], ["N", 0.3333, 1.0, 0.3612], ["N", 0.1667, 0.1667, 0.3612], ["N", 0.3333, 0.5, 0.3612], ["N", 0.5, 0.8333, 0.3612], ["N", 0.5, 0.3333, 0.3612], ["N", 0.6667, 0.6667, 0.3612], ["N", 0.8333, 1.0, 0.3612], ["N", 0.6667, 0.1667, 0.3612], ["N", 0.8333, 0.5, 0.3612], ["N", 0.0, 0.8333, 0.3612], ["N", 1.0, 0.3333, 0.3612], ["H", 0.3333, 1.0, 0.3396], ["H", 0.1667, 0.1667, 0.3396], ["H", 0.3333, 0.5, 0.3396], ["H", 0.5, 0.8333, 0.3396], ["H", 0.6667, 0.6667, 0.3396], ["H", 0.6667, 0.1667, 0.3396], ["H", 0.8333, 0.5, 0.3396], ["H", 0.0, 0.8333, 0.3396], ["H", 1.0, 0.3333, 0.3396], ["Ga", 0.9957, 0.4969, 0.9998], ["Ga", 0.1715, 0.8311, 0.0002], ["Ga", 0.0038, 0.0015, 0.0048], ["Ga", 0.1655, 0.3302, 0.9989], ["Ga", 0.329, 0.6668, 0.9995], ["Ga", 0.3411, 0.1685, 0.9999], ["Ga", 0.5053, 0.5119, 0.9995], ["Ga", 0.6651, 0.833, 0.0032], ["Ga", 0.5019, 0.9999, 0.0016], ["Ga", 0.6654, 0.3349, 0.9994], ["Ga", 0.8391, 0.6772, 0.9998], ["Ga", 0.8379, 0.1698, 0.9991], ["N", 0.1605, 0.6603, 0.0145], ["N", 0.3362, 0.0005, 0.0141], ["N", 0.1734, 0.1667, 0.0138], ["N", 0.3316, 0.4991, 0.0122], ["N", 0.4978, 0.8305, 0.0152], ["N", 0.5037, 0.3424, 0.0129], ["N", 0.6728, 0.6719, 0.015], ["N", 0.8362, 0.0007, 0.0141], ["N", 0.67, 0.1722, 0.0135], ["N", 0.8302, 0.5046, 0.0126], ["N", 0.0087, 0.8376, 0.0146], ["N", 0.0007, 0.333, 0.0137], ["Ga", 0.1657, 0.6654, 0.0551], ["Ga", 0.3334, 0.9999, 0.0551], ["Ga", 0.1689, 0.1679, 0.0554], ["Ga", 0.3329, 0.5, 0.0542], ["Ga", 0.4988, 0.8325, 0.0557], ["Ga", 0.5011, 0.3351, 0.0546], ["Ga", 0.6676, 0.6668, 0.0557], ["Ga", 0.8333, 0.0005, 0.0557], ["Ga", 0.6674, 0.1679, 0.0548], ["Ga", 0.8329, 0.5006, 0.0545], ["Ga", 0.0014, 0.8329, 0.0557], ["Ga", 0.0002, 0.3335, 0.0547], ["N", 0.0, 0.5, 0.0687], ["N", 0.1667, 0.8333, 0.0687], ["N", 0.0, 0.0, 0.0687], ["N", 0.1667, 0.3333, 0.0687], ["N", 0.3333, 0.6667, 0.0687], ["N", 0.3333, 0.1667, 0.0687], ["N", 0.5, 0.5, 0.0687], ["N", 0.6667, 0.8333, 0.0687], ["N", 0.5, 0.0, 0.0687], ["N", 0.6667, 0.3333, 0.0687], ["N", 0.8333, 0.6667, 0.0687], ["N", 0.8333, 0.1667, 0.0687], ["Ga", 0.0, 0.5, 0.1102], ["Ga", 0.1667, 0.8333, 0.1102], ["Ga", 0.0, 0.0, 0.1102], ["Ga", 0.1667, 0.3333, 0.1102], ["Ga", 0.3333, 0.6667, 0.1102], ["Ga", 0.3333, 0.1667, 0.1102], ["Ga", 0.5, 0.5, 0.1102], ["Ga", 0.6667, 0.8333, 0.1102], ["Ga", 0.5, 0.0, 0.1102], ["Ga", 0.6667, 0.3333, 0.1102], ["Ga", 0.8333, 0.6667, 0.1102], ["Ga", 0.8333, 0.1667, 0.1102], ["N", 0.1667, 0.6667, 0.1238], ["N", 0.3333, 1.0, 0.1238], ["N", 0.1667, 0.1667, 0.1238], ["N", 0.3333, 0.5, 0.1238], ["N", 0.5, 0.8333, 0.1238], ["N", 0.5, 0.3333, 0.1238], ["N", 0.6667, 0.6667, 0.1238], ["N", 0.8333, 1.0, 0.1238], ["N", 0.6667, 0.1667, 0.1238], ["N", 0.8333, 0.5, 0.1238], ["N", 0.0, 0.8333, 0.1238], ["N", 1.0, 0.3333, 0.1238], ["Ga", 0.1667, 0.6667, 0.1653], ["Ga", 0.3333, 1.0, 0.1653], ["Ga", 0.1667, 0.1667, 0.1653], ["Ga", 0.3333, 0.5, 0.1653], ["Ga", 0.5, 0.8333, 0.1653], ["Ga", 0.5, 0.3333, 0.1653], ["Ga", 0.6667, 0.6667, 0.1653], ["Ga", 0.8333, 1.0, 0.1653], ["Ga", 0.6667, 0.1667, 0.1653], ["Ga", 0.8333, 0.5, 0.1653], ["Ga", 0.0, 0.8333, 0.1653], ["Ga", 1.0, 0.3333, 0.1653], ["N", 0.0, 0.5, 0.1788], ["N", 0.1667, 0.8333, 0.1788], ["N", 0.0, 0.0, 0.1788], ["N", 0.1667, 0.3333, 0.1788], ["N", 0.3333, 0.6667, 0.1788], ["N", 0.3333, 0.1667, 0.1788], ["N", 0.5, 0.5, 0.1788], ["N", 0.6667, 0.8333, 0.1788], ["N", 0.5, 0.0, 0.1788], ["N", 0.6667, 0.3333, 0.1788], ["N", 0.8333, 0.6667, 0.1788], ["N", 0.8333, 0.1667, 0.1788], ["Ga", 0.0, 0.5, 0.2204], ["Ga", 0.1667, 0.8333, 0.2204], ["Ga", 0.0, 0.0, 0.2204], ["Ga", 0.1667, 0.3333, 0.2204], ["Ga", 0.3333, 0.6667, 0.2204], ["Ga", 0.3333, 0.1667, 0.2204], ["Ga", 0.5, 0.5, 0.2204], ["Ga", 0.6667, 0.8333, 0.2204], ["Ga", 0.5, 0.0, 0.2204], ["Ga", 0.6667, 0.3333, 0.2204], ["Ga", 0.8333, 0.6667, 0.2204], ["Ga", 0.8333, 0.1667, 0.2204], ["N", 0.1667, 0.6667, 0.2339], ["N", 0.3333, 1.0, 0.2339], ["N", 0.1667, 0.1667, 0.2339], ["N", 0.3333, 0.5, 0.2339], ["N", 0.5, 0.8333, 0.2339], ["N", 0.5, 0.3333, 0.2339], ["N", 0.6667, 0.6667, 0.2339], ["N", 0.8333, 1.0, 0.2339], ["N", 0.6667, 0.1667, 0.2339], ["N", 0.8333, 0.5, 0.2339], ["N", 0.0, 0.8333, 0.2339], ["N", 1.0, 0.3333, 0.2339], ["H", 0.3333, 1.0, 0.2556], ["H", 0.1667, 0.1667, 0.2556], ["H", 0.3333, 0.5, 0.2556], ["H", 0.5, 0.8333, 0.2556], ["H", 0.6667, 0.6667, 0.2556], ["H", 0.6667, 0.1667, 0.2556], ["H", 0.8333, 0.5, 0.2556], ["H", 0.0, 0.8333, 0.2556], ["H", 1.0, 0.3333, 0.2556], ["O", 0.7921, 0.9252, 0.8872], ["B", 0.1702, 0.4015, 0.7152], ["O", 0.6631, 0.7102, 0.9227], ["O", 0.2652, 0.3115, 0.6728], ["Si", 0.0707, 0.9752, 0.9097], ["O", 0.9902, 0.8587, 0.7864], ["Si", 0.4938, 0.2373, 0.9372], ["B", 0.1304, 0.6911, 0.7975], ["B", 0.5243, 0.0035, 0.6615], ["O", 0.5357, 0.8959, 0.7202], ["O", 0.9249, 0.7973, 0.8397], ["O", 0.5866, 0.3819, 0.8587], ["O", 0.5462, 0.9994, 0.6338], ["O", 0.1459, 0.4411, 0.6894], ["B", 0.6879, 0.7796, 0.6826], ["O", 0.6742, 0.868, 0.8256], ["B", 0.481, 0.6657, 0.6506], ["O", 0.222, 0.9906, 0.9112], ["O", 0.9328, 0.4437, 0.9634], ["B", 0.7721, 0.0267, 0.8979], ["O", 0.5402, 0.7422, 0.8781], ["O", 0.7433, 0.6725, 0.8725], ["O", 0.3638, 0.9294, 0.8744], ["O", 0.0868, 0.8263, 0.738], ["Si", 0.9932, 0.1288, 0.7212], ["O", 0.0508, 0.0684, 0.934], ["Si", 0.8826, 0.3168, 0.8862], ["Si", 0.3481, 0.3384, 0.8969], ["Si", 0.3998, 0.5576, 0.7516], ["O", 0.1512, 0.796, 0.8162], ["O", 0.487, 0.3433, 0.9157], ["Si", 0.8107, 0.0179, 0.8189], ["B", 0.0541, 0.6931, 0.647], ["O", 0.441, 0.2089, 0.825], ["Si", 0.6852, 0.7581, 0.8902], ["B", 0.2765, 0.7751, 0.9502], ["O", 0.8717, 0.3362, 0.6215], ["O", 0.7679, 0.1376, 0.8247], ["O", 0.9801, 0.1087, 0.6875], ["O", 0.4315, 0.9254, 0.7624], ["O", 0.5419, 0.5799, 0.9631], ["O", 0.9545, 0.8134, 0.9162], ["O", 0.3898, 0.9475, 0.6732], ["B", 0.9093, 0.4858, 0.6708], ["O", 0.123, 0.3587, 0.6334], ["Si", 0.1812, 0.4423, 0.865], ["O", 0.5514, 0.5722, 0.7461], ["O", 0.8518, 0.0395, 0.7858], ["O", 0.1017, 0.2542, 0.9646], ["Si", 0.9752, 0.7435, 0.7628], ["Si", 0.1692, 0.9843, 0.7264], ["B", 0.4612, 0.8435, 0.745], ["B", 0.4671, 0.9562, 0.8563], ["O", 0.6815, 0.347, 0.811], ["O", 0.487, 0.1085, 0.9189], ["Si", 0.2967, 0.5588, 0.8078], ["O", 0.9778, 0.6372, 0.6233], ["O", 0.189, 0.8152, 0.9625], ["B", 0.5432, 0.2466, 0.8049], ["O", 0.8503, 0.5641, 0.8472], ["Si", 0.8196, 0.4339, 0.9413], ["O", 0.1585, 0.8358, 0.6433], ["B", 0.8794, 0.2816, 0.6468], ["O", 0.5741, 0.1268, 0.7266], ["O", 0.3539, 0.234, 0.8705], ["O", 0.5547, 0.6828, 0.6748], ["O", 0.5879, 0.086, 0.8601], ["O", 0.1342, 0.0244, 0.8313], ["O", 0.6463, 0.8329, 0.9623], ["Si", 0.3514, 0.965, 0.9076], ["O", 0.6575, 0.3303, 0.9557], ["O", 0.7923, 0.4965, 0.6708], ["O", 0.327, 0.4834, 0.7813], ["O", 0.8551, 0.1604, 0.8881], ["O", 0.0877, 0.0664, 0.7335], ["B", 0.5805, 0.0286, 0.7097], ["O", 0.8198, 0.3558, 0.9124], ["O", 0.6747, 0.5528, 0.6273], ["O", 0.8402, 0.5817, 0.932], ["O", 0.0651, 0.2916, 0.7295], ["B", 0.8918, 0.7208, 0.9381], ["O", 0.2022, 0.3245, 0.8788], ["O", 0.7817, 0.306, 0.8572], ["Si", 0.2606, 0.9674, 0.6651], ["O", 0.0549, 0.0245, 0.8785], ["O", 0.9428, 0.0601, 0.8388], ["O", 0.8415, 0.0421, 0.736], ["B", 0.5301, 0.8031, 0.8274], ["O", 0.5186, 0.1854, 0.7791], ["B", 0.4553, 0.2715, 0.8517], ["Si", 0.9025, 0.0384, 0.6582], ["B", 0.7062, 0.1618, 0.846], ["B", 0.0452, 0.0385, 0.8504], ["O", 0.3403, 0.574, 0.6511], ["B", 0.1385, 0.2084, 0.9411], ["Si", 0.4622, 0.0803, 0.7527], ["O", 0.7654, 0.8881, 0.6647], ["O", 0.8021, 0.1136, 0.9626], ["Si", 0.6576, 0.4304, 0.6498], ["O", 0.6267, 0.0556, 0.6822], ["O", 0.4156, 0.711, 0.7526], ["O", 0.7384, 0.7603, 0.7077], ["O", 0.8539, 0.1449, 0.6442], ["O", 0.5254, 0.9868, 0.964], ["O", 0.0373, 0.613, 0.6702], ["O", 0.8749, 0.7599, 0.9645], ["B", 0.423, 0.6133, 0.8818], ["O", 0.3844, 0.1796, 0.9629], ["O", 0.3271, 0.8255, 0.9235], ["Si", 0.0568, 0.8706, 0.8177], ["O", 0.1764, 0.9676, 0.6925], ["O", 0.4536, 0.6668, 0.8194], ["O", 0.3013, 0.4702, 0.7259], ["O", 0.9977, 0.0141, 0.6359], ["O", 0.3739, 0.3342, 0.6226], ["O", 0.7219, 0.828, 0.761], ["O", 0.2972, 0.599, 0.8752], ["Si", 0.705, 0.7031, 0.74], ["Si", 0.7244, 0.41, 0.8427], ["O", 0.899, 0.3565, 0.671], ["O", 0.321, 0.0708, 0.7409], ["Si", 0.217, 0.4212, 0.6613], ["O", 0.2539, 0.2907, 0.9263], ["O", 0.6659, 0.9921, 0.9168], ["O", 0.4595, 0.8711, 0.835], ["O", 0.3138, 0.685, 0.9619], ["O", 0.2154, 0.6377, 0.7976], ["O", 0.5205, 0.3741, 0.6703], ["O", 0.0331, 0.4277, 0.8754], ["Si", 0.3709, 0.2817, 0.6549], ["B", 0.6116, 0.6996, 0.9491], ["Si", 0.6587, 0.9885, 0.9508], ["O", 0.8194, 0.6602, 0.75], ["B", 0.8057, 0.9692, 0.761], ["O", 0.0214, 0.6415, 0.7782], ["O", 0.5262, 0.7257, 0.6246], ["O", 0.4447, 0.5098, 0.8907], ["B", 0.8389, 0.6805, 0.8538], ["O", 0.1957, 0.4431, 0.8305], ["O", 0.3156, 0.1154, 0.6491], ["O", 0.6245, 0.2962, 0.6312]]}, "structure_after_r2scan": {"lattice_angstrom": [[9.567, 5.524, 0.0], [-9.567, 5.524, 0.0], [0.0, 0.0, 47.145]], "sites_fractional": [["Ga", 0.9914, 0.484, 0.5931], ["Ga", 0.164, 0.8319, 0.5951], ["Ga", 0.9954, 0.0003, 0.5959], ["Ga", 0.1678, 0.3315, 0.5961], ["Ga", 0.3497, 0.6677, 0.5951], ["Ga", 0.335, 0.1786, 0.5931], ["Ga", 0.5061, 0.4908, 0.5983], ["Ga", 0.6505, 0.8227, 0.5948], ["Ga", 0.5033, 0.0034, 0.5962], ["Ga", 0.67, 0.3317, 0.5944], ["Ga", 0.8341, 0.6661, 0.5942], ["Ga", 0.8356, 0.1717, 0.595], ["N", 0.1689, 0.6618, 0.5858], ["N", 0.3322, 0.0025, 0.5844], ["N", 0.16, 0.1628, 0.5809], ["N", 0.3392, 0.4972, 0.583], ["N", 0.4971, 0.8391, 0.5794], ["N", 0.506, 0.3338, 0.5792], ["N", 0.6678, 0.6671, 0.5819], ["N", 0.8234, 0.9943, 0.5834], ["N", 0.6678, 0.1646, 0.5812], ["N", 0.834, 0.5014, 0.5801], ["N", 0.0023, 0.8369, 0.5818], ["N", 0.0039, 0.3274, 0.5789], ["Ga", 0.1672, 0.6655, 0.5408], ["Ga", 0.3342, 0.0011, 0.5409], ["Ga", 0.165, 0.1665, 0.5401], ["Ga", 0.3344, 0.4985, 0.541], ["Ga", 0.5001, 0.8348, 0.5392], ["Ga", 0.5015, 0.3348, 0.5394], ["Ga", 0.6664, 0.6662, 0.5405], ["Ga", 0.8315, 0.9992, 0.5409], ["Ga", 0.6669, 0.1666, 0.5402], ["Ga", 0.8322, 0.4998, 0.5395], ["Ga", 0.9999, 0.8344, 0.5402], ["Ga", 0.0006, 0.3318, 0.539], ["N", 0.0, 0.5, 0.5265], ["N", 0.1667, 0.8333, 0.5265], ["N", 0.0, 0.0, 0.5265], ["N", 0.1667, 0.3333, 0.5265], ["N", 0.3333, 0.6667, 0.5265], ["N", 0.3333, 0.1667, 0.5265], ["N", 0.5, 0.5, 0.5265], ["N", 0.6667, 0.8333, 0.5265], ["N", 0.5, 0.0, 0.5265], ["N", 0.6667, 0.3333, 0.5265], ["N", 0.8333, 0.6667, 0.5265], ["N", 0.8333, 0.1667, 0.5265], ["Ga", 0.0, 0.5, 0.4849], ["Ga", 0.1667, 0.8333, 0.4849], ["Ga", 0.0, 0.0, 0.4849], ["Ga", 0.1667, 0.3333, 0.4849], ["Ga", 0.3333, 0.6667, 0.4849], ["Ga", 0.3333, 0.1667, 0.4849], ["Ga", 0.5, 0.5, 0.4849], ["Ga", 0.6667, 0.8333, 0.4849], ["Ga", 0.5, 0.0, 0.4849], ["Ga", 0.6667, 0.3333, 0.4849], ["Ga", 0.8333, 0.6667, 0.4849], ["Ga", 0.8333, 0.1667, 0.4849], ["N", 0.1667, 0.6667, 0.4714], ["N", 0.3333, 1.0, 0.4714], ["N", 0.1667, 0.1667, 0.4714], ["N", 0.3333, 0.5, 0.4714], ["N", 0.5, 0.8333, 0.4714], ["N", 0.5, 0.3333, 0.4714], ["N", 0.6667, 0.6667, 0.4714], ["N", 0.8333, 1.0, 0.4714], ["N", 0.6667, 0.1667, 0.4714], ["N", 0.8333, 0.5, 0.4714], ["N", 0.0, 0.8333, 0.4714], ["N", 1.0, 0.3333, 0.4714], ["Ga", 0.1667, 0.6667, 0.4299], ["Ga", 0.3333, 1.0, 0.4299], ["Ga", 0.1667, 0.1667, 0.4299], ["Ga", 0.3333, 0.5, 0.4299], ["Ga", 0.5, 0.8333, 0.4299], ["Ga", 0.5, 0.3333, 0.4299], ["Ga", 0.6667, 0.6667, 0.4299], ["Ga", 0.8333, 1.0, 0.4299], ["Ga", 0.6667, 0.1667, 0.4299], ["Ga", 0.8333, 0.5, 0.4299], ["Ga", 0.0, 0.8333, 0.4299], ["Ga", 1.0, 0.3333, 0.4299], ["N", 0.0, 0.5, 0.4163], ["N", 0.1667, 0.8333, 0.4163], ["N", 0.0, 0.0, 0.4163], ["N", 0.1667, 0.3333, 0.4163], ["N", 0.3333, 0.6667, 0.4163], ["N", 0.3333, 0.1667, 0.4163], ["N", 0.5, 0.5, 0.4163], ["N", 0.6667, 0.8333, 0.4163], ["N", 0.5, 0.0, 0.4163], ["N", 0.6667, 0.3333, 0.4163], ["N", 0.8333, 0.6667, 0.4163], ["N", 0.8333, 0.1667, 0.4163], ["Ga", 0.0, 0.5, 0.3748], ["Ga", 0.1667, 0.8333, 0.3748], ["Ga", 0.0, 0.0, 0.3748], ["Ga", 0.1667, 0.3333, 0.3748], ["Ga", 0.3333, 0.6667, 0.3748], ["Ga", 0.3333, 0.1667, 0.3748], ["Ga", 0.5, 0.5, 0.3748], ["Ga", 0.6667, 0.8333, 0.3748], ["Ga", 0.5, 0.0, 0.3748], ["Ga", 0.6667, 0.3333, 0.3748], ["Ga", 0.8333, 0.6667, 0.3748], ["Ga", 0.8333, 0.1667, 0.3748], ["N", 0.1667, 0.6667, 0.3612], ["N", 0.3333, 1.0, 0.3612], ["N", 0.1667, 0.1667, 0.3612], ["N", 0.3333, 0.5, 0.3612], ["N", 0.5, 0.8333, 0.3612], ["N", 0.5, 0.3333, 0.3612], ["N", 0.6667, 0.6667, 0.3612], ["N", 0.8333, 1.0, 0.3612], ["N", 0.6667, 0.1667, 0.3612], ["N", 0.8333, 0.5, 0.3612], ["N", 0.0, 0.8333, 0.3612], ["N", 1.0, 0.3333, 0.3612], ["H", 0.3333, 1.0, 0.3396], ["H", 0.1667, 0.1667, 0.3396], ["H", 0.3333, 0.5, 0.3396], ["H", 0.5, 0.8333, 0.3396], ["H", 0.6667, 0.6667, 0.3396], ["H", 0.6667, 0.1667, 0.3396], ["H", 0.8333, 0.5, 0.3396], ["H", 0.0, 0.8333, 0.3396], ["H", 1.0, 0.3333, 0.3396], ["Ga", 0.9916, 0.4948, 0.9991], ["Ga", 0.1681, 0.8311, 0.9999], ["Ga", 0.0084, 0.016, 0.0007], ["Ga", 0.1612, 0.32, 0.0004], ["Ga", 0.3256, 0.6643, 0.9992], ["Ga", 0.3398, 0.1662, 0.001], ["Ga", 0.5031, 0.5105, 0.9996], ["Ga", 0.6649, 0.8329, 0.0031], ["Ga", 0.4988, 0.997, 0.0014], ["Ga", 0.664, 0.3338, 0.9995], ["Ga", 0.8386, 0.6785, 0.9992], ["Ga", 0.8319, 0.1657, 0.9988], ["N", 0.1572, 0.6588, 0.0141], ["N", 0.3346, 0.9975, 0.0144], ["N", 0.1781, 0.1675, 0.0163], ["N", 0.3274, 0.4955, 0.0117], ["N", 0.4958, 0.8279, 0.0149], ["N", 0.5034, 0.3416, 0.0126], ["N", 0.6713, 0.671, 0.0147], ["N", 0.8351, 0.001, 0.0138], ["N", 0.6669, 0.1705, 0.0133], ["N", 0.8288, 0.5045, 0.0125], ["N", 0.0067, 0.8441, 0.0127], ["N", 0.9983, 0.3305, 0.0127], ["Ga", 0.1652, 0.6653, 0.0549], ["Ga", 0.3331, 0.9993, 0.0552], ["Ga", 0.1683, 0.1666, 0.0564], ["Ga", 0.3322, 0.4994, 0.0542], ["Ga", 0.4987, 0.8323, 0.0556], ["Ga", 0.5007, 0.3348, 0.0546], ["Ga", 0.6678, 0.667, 0.0555], ["Ga", 0.834, 0.0004, 0.0552], ["Ga", 0.667, 0.1675, 0.0548], ["Ga", 0.8326, 0.5009, 0.0544], ["Ga", 0.0015, 0.8352, 0.0545], ["Ga", 0.9997, 0.3332, 0.0545], ["N", 0.0, 0.5, 0.0687], ["N", 0.1667, 0.8333, 0.0687], ["N", 0.0, 0.0, 0.0687], ["N", 0.1667, 0.3333, 0.0687], ["N", 0.3333, 0.6667, 0.0687], ["N", 0.3333, 0.1667, 0.0687], ["N", 0.5, 0.5, 0.0687], ["N", 0.6667, 0.8333, 0.0687], ["N", 0.5, 0.0, 0.0687], ["N", 0.6667, 0.3333, 0.0687], ["N", 0.8333, 0.6667, 0.0687], ["N", 0.8333, 0.1667, 0.0687], ["Ga", 0.0, 0.5, 0.1102], ["Ga", 0.1667, 0.8333, 0.1102], ["Ga", 0.0, 0.0, 0.1102], ["Ga", 0.1667, 0.3333, 0.1102], ["Ga", 0.3333, 0.6667, 0.1102], ["Ga", 0.3333, 0.1667, 0.1102], ["Ga", 0.5, 0.5, 0.1102], ["Ga", 0.6667, 0.8333, 0.1102], ["Ga", 0.5, 0.0, 0.1102], ["Ga", 0.6667, 0.3333, 0.1102], ["Ga", 0.8333, 0.6667, 0.1102], ["Ga", 0.8333, 0.1667, 0.1102], ["N", 0.1667, 0.6667, 0.1238], ["N", 0.3333, 1.0, 0.1238], ["N", 0.1667, 0.1667, 0.1238], ["N", 0.3333, 0.5, 0.1238], ["N", 0.5, 0.8333, 0.1238], ["N", 0.5, 0.3333, 0.1238], ["N", 0.6667, 0.6667, 0.1238], ["N", 0.8333, 1.0, 0.1238], ["N", 0.6667, 0.1667, 0.1238], ["N", 0.8333, 0.5, 0.1238], ["N", 0.0, 0.8333, 0.1238], ["N", 1.0, 0.3333, 0.1238], ["Ga", 0.1667, 0.6667, 0.1653], ["Ga", 0.3333, 1.0, 0.1653], ["Ga", 0.1667, 0.1667, 0.1653], ["Ga", 0.3333, 0.5, 0.1653], ["Ga", 0.5, 0.8333, 0.1653], ["Ga", 0.5, 0.3333, 0.1653], ["Ga", 0.6667, 0.6667, 0.1653], ["Ga", 0.8333, 1.0, 0.1653], ["Ga", 0.6667, 0.1667, 0.1653], ["Ga", 0.8333, 0.5, 0.1653], ["Ga", 0.0, 0.8333, 0.1653], ["Ga", 1.0, 0.3333, 0.1653], ["N", 0.0, 0.5, 0.1788], ["N", 0.1667, 0.8333, 0.1788], ["N", 0.0, 0.0, 0.1788], ["N", 0.1667, 0.3333, 0.1788], ["N", 0.3333, 0.6667, 0.1788], ["N", 0.3333, 0.1667, 0.1788], ["N", 0.5, 0.5, 0.1788], ["N", 0.6667, 0.8333, 0.1788], ["N", 0.5, 0.0, 0.1788], ["N", 0.6667, 0.3333, 0.1788], ["N", 0.8333, 0.6667, 0.1788], ["N", 0.8333, 0.1667, 0.1788], ["Ga", 0.0, 0.5, 0.2204], ["Ga", 0.1667, 0.8333, 0.2204], ["Ga", 0.0, 0.0, 0.2204], ["Ga", 0.1667, 0.3333, 0.2204], ["Ga", 0.3333, 0.6667, 0.2204], ["Ga", 0.3333, 0.1667, 0.2204], ["Ga", 0.5, 0.5, 0.2204], ["Ga", 0.6667, 0.8333, 0.2204], ["Ga", 0.5, 0.0, 0.2204], ["Ga", 0.6667, 0.3333, 0.2204], ["Ga", 0.8333, 0.6667, 0.2204], ["Ga", 0.8333, 0.1667, 0.2204], ["N", 0.1667, 0.6667, 0.2339], ["N", 0.3333, 1.0, 0.2339], ["N", 0.1667, 0.1667, 0.2339], ["N", 0.3333, 0.5, 0.2339], ["N", 0.5, 0.8333, 0.2339], ["N", 0.5, 0.3333, 0.2339], ["N", 0.6667, 0.6667, 0.2339], ["N", 0.8333, 1.0, 0.2339], ["N", 0.6667, 0.1667, 0.2339], ["N", 0.8333, 0.5, 0.2339], ["N", 0.0, 0.8333, 0.2339], ["N", 1.0, 0.3333, 0.2339], ["H", 0.3333, 1.0, 0.2556], ["H", 0.1667, 0.1667, 0.2556], ["H", 0.3333, 0.5, 0.2556], ["H", 0.5, 0.8333, 0.2556], ["H", 0.6667, 0.6667, 0.2556], ["H", 0.6667, 0.1667, 0.2556], ["H", 0.8333, 0.5, 0.2556], ["H", 0.0, 0.8333, 0.2556], ["H", 1.0, 0.3333, 0.2556], ["O", 0.7611, 0.9068, 0.884], ["B", 0.1562, 0.4011, 0.7141], ["O", 0.6464, 0.7033, 0.922], ["O", 0.2303, 0.277, 0.673], ["Si", 0.0442, 0.95, 0.907], ["O", 0.9578, 0.8275, 0.785], ["Si", 0.4727, 0.2217, 0.9372], ["B", 0.088, 0.6503, 0.7972], ["B", 0.4985, 0.9854, 0.6616], ["O", 0.5133, 0.8952, 0.7228], ["O", 0.8842, 0.7729, 0.8379], ["O", 0.546, 0.3574, 0.8599], ["O", 0.5299, 0.994, 0.6341], ["O", 0.1213, 0.4219, 0.6873], ["B", 0.6768, 0.7841, 0.6801], ["O", 0.645, 0.8529, 0.8241], ["B", 0.4655, 0.65, 0.6506], ["O", 0.1984, 0.974, 0.9105], ["O", 0.9157, 0.4334, 0.9632], ["B", 0.7487, 0.0114, 0.8956], ["O", 0.5056, 0.724, 0.8787], ["O", 0.7017, 0.6501, 0.8707], ["O", 0.3335, 0.9105, 0.8733], ["O", 0.0662, 0.8016, 0.7381], ["Si", 0.9742, 0.1202, 0.7185], ["O", 0.0187, 0.0417, 0.9306], ["Si", 0.8574, 0.2996, 0.8832], ["Si", 0.3104, 0.323, 0.9001], ["Si", 0.3831, 0.5676, 0.7509], ["O", 0.1042, 0.752, 0.8164], ["O", 0.4501, 0.3232, 0.917], ["Si", 0.7841, 0.0024, 0.818], ["B", 0.9965, 0.6873, 0.6455], ["O", 0.3889, 0.2007, 0.8251], ["Si", 0.6535, 0.7415, 0.8892], ["B", 0.2679, 0.7679, 0.9499], ["O", 0.8758, 0.3638, 0.6218], ["O", 0.744, 0.1232, 0.8247], ["O", 0.9465, 0.1148, 0.685], ["O", 0.3993, 0.9271, 0.7631], ["O", 0.5326, 0.5763, 0.9631], ["O", 0.9305, 0.7881, 0.9131], ["O", 0.3593, 0.9073, 0.6712], ["B", 0.8692, 0.4717, 0.6701], ["O", 0.1077, 0.3446, 0.6322], ["Si", 0.1525, 0.421, 0.8641], ["O", 0.5299, 0.5799, 0.7411], ["O", 0.8248, 0.0302, 0.785], ["O", 0.0704, 0.1798, 0.9707], ["Si", 0.9458, 0.7156, 0.7611], ["Si", 0.1332, 0.9503, 0.7225], ["B", 0.44, 0.8475, 0.7479], ["B", 0.434, 0.9368, 0.8545], ["O", 0.6294, 0.315, 0.8112], ["O", 0.4651, 0.0961, 0.9173], ["Si", 0.2721, 0.5334, 0.8073], ["O", 0.887, 0.6682, 0.6311], ["O", 0.1831, 0.8105, 0.9623], ["B", 0.4878, 0.2305, 0.8047], ["O", 0.8035, 0.539, 0.8445], ["Si", 0.8023, 0.4162, 0.9402], ["O", 0.1323, 0.8098, 0.6387], ["B", 0.863, 0.2889, 0.6455], ["O", 0.5472, 0.1256, 0.7272], ["O", 0.311, 0.2238, 0.8718], ["O", 0.5415, 0.6865, 0.6749], ["O", 0.5511, 0.0693, 0.8569], ["O", 0.1025, 0.9915, 0.8292], ["O", 0.642, 0.8304, 0.962], ["Si", 0.3295, 0.9506, 0.9067], ["O", 0.6398, 0.3146, 0.9539], ["O", 0.7517, 0.4797, 0.6731], ["O", 0.3118, 0.4745, 0.7791], ["O", 0.8259, 0.142, 0.8838], ["O", 0.0428, 0.0255, 0.7265], ["B", 0.5539, 0.0251, 0.7111], ["O", 0.8107, 0.3394, 0.9116], ["O", 0.5985, 0.525, 0.6333], ["O", 0.8176, 0.5598, 0.9293], ["O", 0.0762, 0.2797, 0.7285], ["B", 0.8713, 0.6985, 0.9358], ["O", 0.16, 0.3098, 0.8838], ["O", 0.7444, 0.2872, 0.8566], ["Si", 0.2303, 0.9278, 0.6632], ["O", 0.0265, 0.9981, 0.8761], ["O", 0.9188, 0.0404, 0.8366], ["O", 0.8282, 0.0522, 0.7355], ["B", 0.5007, 0.7853, 0.8261], ["O", 0.4552, 0.1794, 0.7778], ["B", 0.4105, 0.257, 0.8527], ["Si", 0.8831, 0.0419, 0.6552], ["B", 0.6745, 0.1444, 0.8448], ["B", 0.0165, 0.0118, 0.848], ["O", 0.3335, 0.5404, 0.6514], ["B", 0.1057, 0.1692, 0.9428], ["Si", 0.4245, 0.0771, 0.7513], ["O", 0.7469, 0.8893, 0.6608], ["O", 0.7927, 0.1121, 0.9618], ["Si", 0.6162, 0.4112, 0.652], ["O", 0.5946, 0.047, 0.6832], ["O", 0.4074, 0.7215, 0.7584], ["O", 0.7352, 0.7693, 0.7046], ["O", 0.8353, 0.1499, 0.6392], ["O", 0.5163, 0.9811, 0.9635], ["O", 0.9959, 0.5941, 0.6648], ["O", 0.8615, 0.7406, 0.9623], ["B", 0.3873, 0.5966, 0.8831], ["O", 0.3675, 0.1614, 0.9634], ["O", 0.3132, 0.8142, 0.9226], ["Si", 0.0186, 0.8361, 0.8167], ["O", 0.1318, 0.9097, 0.6894], ["O", 0.4267, 0.6481, 0.8189], ["O", 0.2761, 0.5062, 0.7249], ["O", 0.9863, 0.0222, 0.6345], ["O", 0.3412, 0.296, 0.6234], ["O", 0.7146, 0.8275, 0.7576], ["O", 0.2637, 0.5802, 0.8738], ["Si", 0.6902, 0.7024, 0.7363], ["Si", 0.6789, 0.3832, 0.8425], ["O", 0.8628, 0.3426, 0.6712], ["O", 0.2878, 0.0546, 0.7343], ["Si", 0.1969, 0.3965, 0.6608], ["O", 0.2189, 0.2743, 0.9308], ["O", 0.6531, 0.9837, 0.9164], ["O", 0.4265, 0.8495, 0.8336], ["O", 0.3063, 0.6783, 0.9614], ["O", 0.1704, 0.5931, 0.7986], ["O", 0.4804, 0.3228, 0.6726], ["O", 0.9996, 0.4074, 0.8685], ["Si", 0.3348, 0.2429, 0.6556], ["B", 0.6019, 0.6956, 0.9489], ["Si", 0.6505, 0.9838, 0.9504], ["O", 0.7938, 0.6449, 0.7462], ["B", 0.7899, 0.9689, 0.7592], ["O", 0.9863, 0.6082, 0.7762], ["O", 0.5015, 0.7198, 0.6249], ["O", 0.406, 0.4948, 0.8945], ["B", 0.7955, 0.6562, 0.8518], ["O", 0.1874, 0.4122, 0.8306], ["O", 0.2849, 0.0792, 0.6496], ["O", 0.6163, 0.2957, 0.6313]]}, "definitions": "The barrier for holes is the channel's valence edge less the insulator's, and that for electrons is the insulator's conduction edge less the channel's. By our own rule, the glass's valence edge passes over one filled level for every 20 anions, which in oxides usually puts it 0.2 to 0.7 eV under the highest, and with nitrogen can put it further. Its conduction edge passes over up to as many empty levels that are spread over fewer than ten atoms.", "run_times": ["r²SCAN and HSE06 on the channel's crystal (4 atoms): 11 s on 16 vCPUs (Intel Xeon).", "melt, quench and vibrations of the glass with PET-MAD, 6 runs (121 atoms): 1,122 to 1,188 s each on 4 vCPUs (Intel Xeon).", "r²SCAN relaxation of the glass in the DFT code, 6 runs (121 atoms): 136 to 361 s each on 16 vCPUs (AMD EPYC, Intel Xeon).", "levels of the glass in the DFT code, once with HSE06 and twice with dielectric-dependent PBE0, 6 runs (121 atoms): 180 to 384 s each on 16 vCPUs (AMD EPYC, Intel Xeon).", "melt and quench of the insulator on the channel with PET-MAD, 10 runs (309 atoms): 1,429 to 2,361 s each on 16 vCPUs (AMD EPYC).", "r²SCAN relaxation of the stack in the DFT code, 10 runs (399 atoms): 293 to 725 s each on 16 vCPUs (AMD EPYC, Intel Xeon)."]}